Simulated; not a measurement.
{"formula": "LaMnN3", "space_group": "P-1", "property": "magnetic ordering temperature, exchange couplings and magnons", "method": {"name": "r²SCAN linear response, with a classical Monte Carlo", "program": "The DFT code and UppASD 6.0.2"}, "notes": ["The spins are turned slightly, with all the electrons free to relax, and the energy is mapped on E = −Σ J e·e over pairs of unit vectors, so a positive J favours parallel spins.", "The magnons are from linear spin-wave theory without anisotropy.", "The Curie–Weiss temperature is much rougher than an ordering temperature, and can have the wrong sign where couplings compete.", "A coupling's neighbours are the number of such pairs that an atom of its first site has, on average.", "With the same couplings, quantum spins S would have mean-field and Curie–Weiss temperatures (S + 1)/S times as large as these classical ones.", "An element's sites are numbered as they come in the structure.", "The remaining notes are on the crystal's structure and ground state.", "r²SCAN can choose the wrong magnetic order, or give one to a crystal that really has none."], "caution": "The crystal's structure or ground state is in some doubt; see the notes after the results.", "structure": {"cell": {"a": 4.108, "b": 5.544, "c": 6.421, "alpha": 72.47, "beta": 81, "gamma": 78.07}, "sites": [["La", "2i", 0.2635, 0.3275, 0.2523], ["Mn", "2i", 0.1232, 0.1096, 0.8181], ["N", "2i", 0.1499, 0.7474, 0.9539], ["N", "2i", 0.2044, 0.7685, 0.4028], ["N", "2i", 0.5043, 0.794, 0.3434]], "relaxed_in": "r²SCAN", "starting_structure": "a calculated one from the Alexandria database"}, "values": {"neel_temperature_K": 833, "mean_field_temperature_K": 2320, "curie_weiss_temperature_K": 649, "model_keeps_the_order": true, "magnon_bandwidth_meV": 773, "fastest_magnon_speed_km_per_s": 130, "slowest_magnon_speed_km_per_s": 26, "mean_spins_with_what_they_induce_μB": {"Mn": 2.52}, "chief_couplings": [{"pair": "Mn–Mn", "distance_Å": 2.45, "neighbours": 1, "spins": "opposed", "J_meV": -234.2}, {"pair": "Mn–Mn", "distance_Å": 3.94, "neighbours": 1, "spins": "opposed", "J_meV": 16.6}, {"pair": "Mn–Mn", "distance_Å": 4.11, "neighbours": 2, "spins": "parallel", "J_meV": 195.5}, {"pair": "Mn–Mn", "distance_Å": 5.03, "neighbours": 1, "spins": "opposed", "J_meV": -5.6}, {"pair": "Mn–Mn", "distance_Å": 5.03, "neighbours": 1, "spins": "opposed", "J_meV": 0.3}, {"pair": "Mn–Mn", "distance_Å": 5.5, "neighbours": 1, "spins": "opposed", "J_meV": 21.7}, {"pair": "Mn–Mn", "distance_Å": 6.0, "neighbours": 1, "spins": "opposed", "J_meV": -9.1}, {"pair": "Mn–Mn", "distance_Å": 8.22, "neighbours": 2, "spins": "parallel", "J_meV": -9.4}]}, "ground_state": {"method": "r²SCAN", "program": "dft", "energy_above_hull_meV_per_atom": 59, "magnetic_order": "antiferromagnetic"}, "notes_on_the_results": {"notes": ["In this calculation it is an insulator. The moments on N2 (0.24 μB) and N3 (0.23 μB) count as induced, and not as spins. Induced moments are by Hirshfeld's partitioning.", "All of one atom's couplings add up to: Mn +600 meV. In such a sum each counts as positive where it favours this order. The model fades them out between 7 and 14 Å, and each sum is of the faded ones, though the chief couplings are given whole. In the model, parallel spins lie 216 meV per spin above this order, with the structure held.", "In the model this order is stable against every small turn, so no spiral, canting or other order lies lower.", "The response is on a k-mesh of 216 points, with a smearing of 0.05 eV.", "For Cr, Mn, Fe and Ni, r²SCAN's couplings are usually too strong (judging by Alaei et al., arXiv:2504.15764). Classical spins order too low, which partly hides that in the temperature.", "The remaining notes are on the crystal's structure and ground state.", "The crystal's relaxation moved far from the starting structure.", "Without a U, the gap in r²SCAN of a compound with moments on an open d shell can be several times too narrow."]}, "run_times": {"this_property": ["r²SCAN single point (10 atoms, 120 k-points, spin-polarised, light settings): 9 s on 16 vCPUs (AMD EPYC).", "r²SCAN single point with exchange couplings (10 atoms, 216 k-points, spin-polarised): 6.2 min on 16 vCPUs (Intel Xeon).", "UppASD, classical Heisenberg Monte Carlo temperature scan with the model's ground state and spin waves (2 spins and 156 couplings per cell, supercells of some thousands of spins): 2.5 min on 2 vCPUs (AMD EPYC).", "Together these used 1.8 vCPU-hours."]}}